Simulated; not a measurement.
{"formula": "TlBiSnTe3", "space_group": "P2_1/m", "property": "electric field gradients and quadrupole couplings", "method": {"name": "r²SCAN+rVV10", "program": "dft", "known_error": "In our tests on 74 crystals, 83 quadrupole couplings of various elements lay typically 10% from the measured ones, and within 25% four times in five, though small ones can be far off."}, "notes": ["The gradients are for atoms at rest. Vzz is the tensor's principal value of largest size. A coupling is the size of eQVzz/h, for the isotope's tabulated quadrupole moment Q (Stone, IAEA, INDC(NDS)-0833, 2021, and for Bi arXiv:2503.19488). A site's number counts its element's sites in the structure's order. The gradients are calculated with harder PAW data than usual, which can change the gradients at elements other than Bi by about a tenth.", "Spin–orbit coupling is left out, which can move the gradients at and beside Tl, Bi, Sn and Te. In our tests it moved some heavy elements' by next to nothing, and Bi's in Bi₂Se₃ by over half.", "The remaining notes are on the crystal's structure and ground state.", "The ground state's two gaps alone don't show whether spin–orbit coupling has inverted the bands.", "Without spin–orbit coupling, the gap in r²SCAN+rVV10 of a compound of Pb, Bi or Po can be far wider than the real one, as it is in PbTe and Bi₂Te₃.", "With spin–orbit coupling a gap in r²SCAN+rVV10 is usually too narrow, unless the bands are inverted, so it needn't be nearer the real one than the gap without."], "caution": "Some of these results are doubtful; see the notes after them.", "structure": {"cell": {"a": 9.629, "b": 4.401, "c": 9.994, "beta": 100.5}, "sites": [["Tl", "2e", 0.1609, 0.25, 0.1996], ["Bi", "2e", 0.6391, 0.25, 0.1561], ["Sn", "2e", 0.1247, 0.25, 0.5356], ["Te", "2e", 0.1213, 0.25, 0.8308], ["Te", "2e", 0.5877, 0.25, 0.8442], ["Te", "2e", 0.6734, 0.25, 0.4755]], "relaxed_in": "r²SCAN+rVV10", "starting_structure": "a calculated one from the Alexandria database"}, "values": {"sites": {"Tl": {"Vzz_1e21_V_per_m2": 12.2, "asymmetry": 0.67}, "Bi": {"Vzz_1e21_V_per_m2": -12.7, "asymmetry": 0.27, "Vzz_axis": "towards a neighbouring Te", "isotope": "209Bi", "quadrupole_coupling_size_MHz": 130, "highest_NQR_line_MHz": 21.5}, "Sn": {"Vzz_1e21_V_per_m2": -9.89, "asymmetry": 0.86}, "Te1": {"Vzz_1e21_V_per_m2": 14.5, "asymmetry": 0.36}, "Te2": {"Vzz_1e21_V_per_m2": -4.01, "asymmetry": 0.44}, "Te3": {"Vzz_1e21_V_per_m2": 12.3, "asymmetry": 0.84}}}, "ground_state": {"method": "r²SCAN+rVV10", "program": "dft", "energy_above_hull_meV_per_atom": 43, "magnetic_order": "none"}, "notes_on_the_results": {"notes": ["By Löwdin's projections, Bi's p orbital along the axis of Vzz holds 0.88 electrons, and the two across it 0.84 each on average. These counts move charge from anions to cations, so they compare only between sites with like neighbours, and to about 0.03 electron. In our tests an imbalance of under 0.2 electron followed the gradient poorly.", "Where the asymmetry is near 1, Vzz's sign and axis say little."]}, "run_times": {"this_property": ["r²SCAN+rVV10 single point with electric field gradients (12 atoms, 90 k-points, 800 eV cutoff): 16 s on 16 vCPUs (AMD EPYC).", "r²SCAN+rVV10 single point (12 atoms, 90 k-points): 17 s on 16 vCPUs (Intel Xeon).", "Together these used 8.8 vCPU-minutes."]}}